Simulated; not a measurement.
{"formula": "Ta2VSn", "space_group": "Ama2", "property": "relaxed structure and formation energy", "method": {"name": "r²SCAN", "program": "dft", "known_error": "On magnetic metals in our tests, it missed measured formation enthalpies by 0.08 eV per atom and volumes by 2% on average. Its competing phases and elements may have used any of our builds. Put on one zero, their energies agreed within 0.13 meV per atom in nine of ten, but about one magnetic run in fifty ended in another state."}, "notes": ["A learned potential took the relaxation's first steps, and DFT finished it. No distortion of lower symmetry was looked for, except any that an order of spins or orbitals brings, so the crystal may be unstable against one.", "The values with spin–orbit coupling rest on a further run, with no atom moved and the spins started along c. All the others leave it out.", "The hull is built from a list of measured and predicted phases of these elements, in the same method. Most of those were relaxed by a learned potential and then loosely by DFT, which in a few left the potential's cell as it was.", "In our tests the cohesive energies of 22 transition metals missed by 0.4 eV per atom on average, and a compound carries its elements' errors in proportion.", "The states at the Fermi level are averaged over about 0.1 eV.", "A label such as Ta1 counts that element's sites, in the structure's order.", "The formation energy is relative to bcc Ta, bcc V and grey Sn.", "Our list of phases has no other structure of this formula, so none was compared.", "r²SCAN puts grey tin, the reference for Sn, about 0.1 eV per atom too far below white tin, the metal (against the real difference in Mehl et al., arXiv:2010.07168). So a metal's formation energy can be about 0.1 eV too high for each Sn atom, as our fit to measured intermetallics also finds, with a wide scatter. That changes its energy above the hull only where elemental Sn is a competing phase.", "r²SCAN can give a metal moments that are too large, or that the real one lacks, and can choose the wrong order."], "caution": "Some of these results are doubtful; see the notes after them.", "structure": {"cell": {"a": 5.233, "b": 7.304, "c": 7.367}, "sites": [["Ta", "4a", 0, 0, 0], ["Ta", "4b", 0.25, 0.1218, 0.364], ["V", "4b", 0.25, 0.3687, 0.1124], ["Sn", "4b", 0.25, 0.2393, 0.7415]], "relaxed_in": "r²SCAN", "before_relaxation": {"source": "a calculated one from the Open Quantum Materials Database", "space_group": "Ama2", "cell": {"a": 5.277, "b": 7.296, "c": 7.345}, "sites": [["Ta", "4a", 0, 0, 0], ["Ta", "4b", 0.25, 0.1235, 0.3647], ["V", "4b", 0.25, 0.3687, 0.1157], ["Sn", "4b", 0.25, 0.2388, 0.7431]]}}, "values": {"formation_energy_eV_per_atom": -0.073, "energy_above_hull_meV_per_atom": 47, "cohesive_energy_eV_per_atom": 6.03, "band_gap_eV": 0.0, "states_at_fermi_level_per_eV_per_atom": 0.93, "unenhanced_sommerfeld_coefficient_mJ_per_K2_per_mol_of_atoms": 2.2, "density_g_per_cm3": 12.54, "volume_Å3_per_atom": 17.6, "magnetic_order": "antiferromagnetic", "kind_of_order_is_decided_in_this_method": false, "net_moment_μB_per_formula_unit": 0.0, "formation_energy_with_spin_orbit_eV_per_atom": -0.076, "band_gap_with_spin_orbit_eV": 0.0, "states_at_fermi_level_with_spin_orbit_per_eV_per_atom": 0.95, "dimensions_of_bonding": 3, "is_polar": true, "nearest_neighbours_Å": {"Ta–V": 2.59, "Ta–Ta": 2.62, "V–Sn": 2.87}, "neighbours": {"Ta1": "6 Ta (2 at 2.62, 2 at 3.11 and 2 at 3.22 Å), 4 Sn (2 at 2.90 and 2 at 2.92 Å) and 4 V (2 at 3.11 and 2 at 3.28 Å)", "Ta2": "4 V (1 at 2.59, 1 at 2.60 and 2 at 3.19 Å), 4 Sn (1 at 2.91, 1 at 2.94 and 2 at 2.95 Å) and 6 Ta (2 at 3.11, 2 at 3.16 and 2 at 3.22 Å)", "V": "8 Ta (2 at 2.59 to 2.60 and 6 at 3.11 to 3.28 Å), 4 Sn (1 at 2.87 and 3 at 2.89 Å) and 2 V at 3.24 Å", "Sn": "4 V (1 at 2.87 and 3 at 2.89 Å) and 8 Ta at 2.90 to 2.95 Å [icosahedron]"}, "lowest_mixture_of_other_formulas": [{"formula": "Ta13Sn3", "space_group": "Pmmm", "share_of_atoms": 0.615, "formation_energy_eV_per_atom": -0.091, "structure_is_from": "our own calculations"}, {"formula": "V2Sn", "space_group": "I4/mmm", "share_of_atoms": 0.375, "formation_energy_eV_per_atom": -0.17, "structure_is_from": "OQMD"}, {"formula": "Sn", "share_of_atoms": 0.01}], "energy_above_that_mixture_meV_per_atom": 47}, "notes_on_the_results": {"notes": ["The magnetic order is undecided, since the lowest states are too close to rank with confidence.", "In its magnetic order, a distortion shifts atoms by up to 0.01 Å, which is averaged out in the structure that is given."]}, "run_times": {"relaxation_and_ground_state": ["The learned potential PET-OMat, first guess at the structure, which DFT may not use (8 atoms): 10 s on 4 vCPUs (Intel Xeon).", "r²SCAN single point, 6 runs (8 atoms): from 18 s (320 k-points, light settings) to 50 s (360 k-points, spin-polarised, light settings) on 4 vCPUs (Intel Xeon), summing to 3.8 min.", "r²SCAN single point, 16 runs (spin-polarised): from 20 s (16 atoms, 180 k-points, light settings) to 3.1 min (32 atoms, 80 k-points, light settings) on 16 vCPUs, summing to 19 min.", "r²SCAN relaxation, 4 runs (spin-polarised): from 28 s (8 atoms, 250 k-points, 6 steps) to 4.0 min (16 atoms, 144 k-points, 8 steps) on 16 vCPUs (Intel Xeon), summing to 8.4 min.", "r²SCAN single point with band energies (32 atoms, 192 k-points, bands at 95 k-points, spin-polarised): 5.5 min on 16 vCPUs (Intel Xeon).", "r²SCAN single point with density of states (32 atoms, 32 k-points, 256-point k-mesh for the density of states, spin-polarised): 97 s on 16 vCPUs (Intel Xeon).", "r²SCAN+SOC single point with density of states (32 atoms, 32 k-points, 256-point k-mesh for the density of states): 2.3 min on 16 vCPUs (AMD EPYC).", "Together these used 10 vCPU-hours."]}}